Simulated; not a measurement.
{"formula": "KNpO2(CO3)", "space_group": "P6_3/mmc", "property": "magnetic ground state among collinear orders", "method": {"name": "r²SCAN+U (U = 1 eV on Np)", "program": "dft", "known_error": "Our tests don't give its error for the magnetic order of a compound of Np or Pu, and it can choose the wrong order, or give one to a crystal that really has none."}, "notes": ["The moments are spins alone, and a site's is that within a sphere whose radius is about 0.4 of its atom's shortest bond.", "A label such as O1 counts that element's sites, in the structure's order.", "The values with spin–orbit coupling rest on a further run, with no atom moved and the spins started along c. All the others leave it out. A small change in an actinide's spin doesn't show that the coupling matters little.", "The moments on neptunium are the spins alone, without the orbital moment, which opposes the spin and is usually as large or larger. The real moments on neptunium, and their order, may be quite different, or they may vanish."], "caution": "Some of these results are doubtful; see the notes after them.", "values": {"magnetic_order": "antiferromagnetic", "kind_of_order_is_decided_in_this_method": false, "net_moment_μB_per_formula_unit": 0.0, "site_moments_μB": {"Np": [1.55, -1.55], "O1": [0.08, -0.08]}, "with_spin_orbit": {"sizes_of_spin_moments_μB": {"Np": 1.49}}, "without_it_on_the_same_k_points": {"sizes_of_spin_moments_μB": {"Np": 1.55}}, "list_of_orders": [{"order": "spins opposed in 2/3 of the Np–Np pairs at 5.12 Å and half at 5.82 Å", "energy_meV_per_magnetic_atom": -0.3}, {"order": "spins opposed in 2/3 of the Np–Np pairs at 5.12 Å and 2/3 at 5.82 Å", "energy_meV_per_magnetic_atom": -0.3}, {"order": "spins opposed in 2/3 of the Np–Np pairs at 5.12 Å and 1/3 at 5.82 Å", "energy_meV_per_magnetic_atom": -0.2}, {"order": "the ground state's order (spins opposed in none of the Np–Np pairs at 5.12 Å and all at 5.82 Å)", "energy_meV_per_magnetic_atom": -0.1}, {"order": "parallel spins", "energy_meV_per_magnetic_atom": 0}]}, "structure": {"cell": {"a": 5.117, "c": 10.021}, "sites": [["K", "2a", 0, 0, 0], ["Np", "2c", "1/3", "2/3", 0.25], ["C", "2d", "1/3", "2/3", 0.75], ["O", "4f", "1/3", "2/3", 0.0689], ["O", "6h", 0.8115, 0.623, 0.25]], "relaxed_in": "r²SCAN+U (U = 1 eV on Np)", "starting_structure": "a calculated one, made by putting other elements into a structure from the Materials Project or the Crystallography Open Database and relaxing it with the learned potential PET-OMat"}, "ground_state": {"method": "r²SCAN+U", "program": "dft", "energy_above_hull_meV_per_atom": 0}, "notes_on_the_results": {"notes": ["By their coarse meshes of k-points, the list's energies can be several meV off.", "The lowest orders that were compared lie within 1 meV per magnetic atom of each other, so in this method the crystal would order only below about 10 K, if at all, unless other pairs of spins couple more strongly.", "The magnetic order is undecided, since the lowest states are too close to rank with confidence. One of them has a net moment of 2.0 μB per formula unit, and the values are for another. Spins are parallel out to 5.12 Å, and opposed in all of the Np–Np pairs at 5.82 Å and in all at 7.75 Å. The spins form alternating (001) layers, 5.0 Å apart.", "This is the lowest state found from 16 collinear starts. The list's distances and energies, per Np, are from rougher runs with fewer k-points, on the structure relaxed from parallel spins. With the full k-points, and relaxed only where that promised a gain, this state lies 0.2 meV per Np below parallel spins. Relaxing this order promised next to no gain, so its structure is the one to which the parallel start relaxed. The order that is lowest in the list has no final run to set against this one, so the pattern of the opposed spins is in doubt. In the rougher runs, an opposed order at −0.2 meV per Np has a gap in r²SCAN+U that is 0.14 eV wider than parallel spins'. The list leaves out further states, from 0.0 up.", "An order of the f orbitals strains the crystal by up to 0.3% and shifts atoms by up to 0.02 Å, which is averaged out in the structure that is given.", "The electrons with a U may settle in several states, and this is the lowest that a search found in this cell. The orbitals with a U have less symmetry than the starting structure, and the atoms were free to follow. A run that starts from free atoms' orbitals, with high parallel spins, ends instead in a metal. That lies 81 meV per atom above the lowest state that a search of the orbitals finds, with both on a starting guess that a learned potential had relaxed and DFT hadn't."]}}